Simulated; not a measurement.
{"formula": "TlMnCrS3", "space_group": "P2_1/m", "property": "effective masses", "method": {"name": "r²SCAN without spin–orbit coupling or phonons, as the bare bands' conductivity masses, averaged over each edge's carriers at 300 K", "program": "The DFT code and BoltzTraP2 26.3.1", "known_error": "We have no test on magnets, whose masses depend strongly on the functional."}, "notes": ["A carrier's mass is the harmonic mean over directions.", "The distance to the next band is the least at one k-point, among the states within 0.1 eV of the edge.", "Spin–orbit coupling on its heavy atoms can change the masses markedly.", "The moments are held in their order, which a real crystal may have lost at 300 K. Another order, even of nearly the same energy, can halve or double a heavy mass.", "Values are capped at 50 mₑ. A heavier mass is only rough, and the interpolation's noise can make it far too light.", "The remaining notes are on the crystal's structure and ground state.", "With spin–orbit coupling a gap in r²SCAN is usually too narrow, so it needn't be nearer the real one than the gap without.", "r²SCAN can choose the wrong magnetic order, or give one to a crystal that really has none."], "caution": "The crystal's structure or ground state is in some doubt; see the notes after the results.", "structure": {"cell": {"a": 8.104, "b": 3.682, "c": 9.829, "beta": 117.12}, "sites": [["Tl", "2e", 0, 0.25, 0.2607], ["Mn", "2e", 0.4522, 0.25, 0.882], ["Cr", "2e", 0.5364, 0.25, 0.3616], ["S", "2e", 0.2518, 0.25, 0.6242], ["S", "2e", 0.344, 0.25, 0.0696], ["S", "2e", 0.6559, 0.25, 0.6303]], "relaxed_in": "r²SCAN", "starting_structure": "a calculated one from the Alexandria database"}, "values": {"electron_mass_mₑ": 1.2, "electron_masses_by_direction_mₑ": {"along b": 0.65, "along a": 1.1, "normal to the ab plane": 11}, "electron_density_of_states_mass_mₑ": 2.3, "effective_density_of_conduction_states_at_300_K_per_cm3": 8.6e+19, "distance_to_the_next_conduction_band_of_its_spin_eV": 0.0, "hole_mass_mₑ": 1.4, "hole_masses_by_direction_mₑ": {"along b": 0.46, "at 2° from a": 48, "at 2° from the normal to the ab plane": "over 50"}, "hole_density_of_states_mass_mₑ": 3.6, "effective_density_of_valence_states_at_300_K_per_cm3": 1.7e+20, "distance_to_the_next_valence_band_of_its_spin_eV": 0.02}, "ground_state": {"method": "r²SCAN", "program": "dft", "energy_above_hull_meV_per_atom": 33, "magnetic_order": "antiferromagnetic"}, "notes_on_the_results": {"notes": ["Holes: 0.46 mₑ along b, 47.5 at 2° from a and 150 at 2° from the normal to the ab plane, with a harmonic mean of 1.36. Their density-of-states mass, with all bands and valleys, is 3.60 mₑ. At the edge's own wavevector, the next band of its spin lies 0.22 eV lower. Among the states within 0.1 eV of the edge, that vertical distance falls to about 0.02 eV.", "The magnetic cell is twice as large as the crystal's primitive cell. That folds the bands, so the next band can be the same one, brought from another wavevector.", "The remaining notes are on the crystal's structure and ground state.", "Without a U, the gap in r²SCAN of a compound with moments on an open d shell can be several times too narrow."]}, "run_times": {"this_property": ["r²SCAN single point with band energies, 7 runs (24 atoms, 80 k-points, spin-polarised): from 36 s (bands at 2 k-points) to 7.2 min (bands at 320 k-points) on 16 vCPUs (Intel Xeon), summing to 17 min.", "BoltzTraP2, band interpolation and Boltzmann transport (24 atoms, 18 bands, 758 irreducible k-points): 20 s on 4 vCPUs (Intel Xeon).", "Together these used 4.6 vCPU-hours."]}}